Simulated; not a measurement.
{"formula": "CoFeO(PO4)", "space_group": "Pnma", "property": "dielectric response", "method": {"name": "r²SCAN+U (U = 2.3 eV on Co and 2.5 eV on Fe) finite displacements for the vibrations and the Born charges, by forces and Berry phases, and HSE06 perturbation theory for the electronic permittivity, at 0 K, in its magnetic order", "program": "dft", "known_error": "In our tests of this method on magnetic insulators in which HSE06 gave a value, most of them with a U, the electronic permittivity was typically 5% from the measured one (12 crystals, whose mean errors reached 10%), and the static one typically 7% (15, many measured at room temperature, whose mean errors reached 21%)."}, "notes": ["Perturbation theory here doesn't take r²SCAN with spin, so the electronic permittivity is HSE06's, on the same structure.", "The indices and the reflectance, at normal incidence, hold well below the gap and above the vibrations, and the polarisability is by Clausius and Mossotti's relation. A single permittivity is a mean over directions, and the single index and the reflectance follow from the mean electronic permittivity. The principal indices are listed lowest first, and the birefringence is their spread.", "Tensors have x along a and y in the plane of a and b, and a Born tensor is that of the atom at its site's listed position, with a row for each direction of the field. An element's sites are numbered in the structure's order.", "The listed frequencies are harmonic, at Γ and transverse, with each degenerate set given once. Stability away from Γ wasn't calculated.", "The remaining notes are on the crystal's structure and ground state.", "In our tests on oxides, the gap in r²SCAN with a U missed measured ones by 0.5 eV on average, and was about as often too wide as too narrow.", "r²SCAN+U can choose the wrong magnetic order, or give one to a crystal that really has none."], "values": {"static_permittivity": 10.4, "electronic_permittivity": 3.85, "ionic_permittivity": 6.56, "refractive_index": 1.96, "principal_refractive_indices": [1.885, 1.916, 2.077], "birefringence": 0.191, "reflectance_below_the_gap": 0.105, "electronic_polarisability_Å3_per_formula_unit": 10.2, "static_permittivity_tensor": [[12.9, 0, 0], [0, 9.15, 0], [0, 0, 9.16]], "electronic_permittivity_tensor": [[4.31, 0, 0], [0, 3.55, 0], [0, 0, 3.67]], "born_charges_e": [{"site": "Co", "mean": 2.22, "tensor": [[1.92, 0.01, 0.04], [-0.07, 2.25, 0.12], [0.2, 0.16, 2.5]]}, {"site": "Fe", "mean": 3.89, "tensor": [[4.73, 0, 0.22], [0, 3.49, 0], [0.31, 0, 3.45]]}, {"site": "P", "mean": 4.19, "tensor": [[4.22, 0, 0.01], [0, 4.24, 0], [0.37, 0, 4.12]]}, {"site": "O1", "mean": -1.93, "tensor": [[-2.31, 0, 1.26], [0, -1.1, 0], [1.13, 0, -2.39]]}, {"site": "O2", "mean": -2.0, "tensor": [[-2.52, 0, 0.87], [0, -1.5, 0], [0.66, 0, -1.99]]}, {"site": "O3", "mean": -2.29, "tensor": [[-3.54, 0, -0.07], [0, -1.7, 0], [-0.12, 0, -1.63]]}, {"site": "O4", "mean": -2.04, "tensor": [[-1.25, 0.03, -0.24], [0.01, -2.84, -0.66], [-0.2, -0.72, -2.03]]}], "infrared_active_frequencies_cm-1": [92, 109, 147, 155, 157, 185, 197, 200, 207, 210, 210, 237, 263, 285, 298, 307, 309, 325, 335, 352, 356, 372, 393, 417, 465, 477, 569, 582, 584, 587, 605, 611, 626, 976, 983, 1003, 1004, 1032, 1120, 1120], "permittivity_that_each_adds": [0.04, 0.0, 0.04, 0.0, 0.12, 0.14, 0.0, 0.49, 0.0, 0.01, 1.03, 0.01, 0.01, 0.32, 0.74, 0.43, 0.02, 0.15, 0.63, 0.01, 0.03, 0.45, 0.2, 0.12, 0.0, 0.26, 0.02, 0.05, 0.35, 0.01, 0.08, 0.12, 0.0, 0.06, 0.05, 0.25, 0.09, 0.08, 0.06, 0.09], "other_optical_frequencies_cm-1": [104, 105, 116, 132, 140, 144, 151, 156, 158, 171, 179, 197, 199, 202, 241, 248, 251, 271, 291, 297, 298, 306, 344, 348, 361, 365, 374, 375, 386, 395, 417, 439, 446, 454, 468, 544, 574, 582, 585, 586, 596, 604, 615, 633, 979, 981, 1000, 1003, 1006, 1016, 1062, 1083, 1090], "highest_polar_longitudinal_frequency_cm-1": 1188}, "structure": {"cell": {"a": 7.251, "b": 6.474, "c": 7.474}, "sites": [["Co", "4a", 0, 0, 0], ["Fe", "4c", 0.1486, 0.25, 0.2879], ["P", "4c", 0.3751, 0.25, 0.8625], ["O", "4c", 0.0489, 0.25, 0.5248], ["O", "4c", 0.201, 0.25, 0.9821], ["O", "4c", 0.4002, 0.25, 0.3527], ["O", "8d", 0.1299, 0.5587, 0.2398]], "relaxed_in": "r²SCAN+U (U = 2.3 eV on Co and 2.5 eV on Fe)", "starting_structure": "a measured one from the Crystallography Open Database"}, "ground_state": {"method": "r²SCAN+U", "program": "dft", "energy_above_hull_meV_per_atom": 0, "magnetic_order": "antiferromagnetic"}, "notes_on_the_results": {"notes": ["Of the 6.56 that the ions add to the mean permittivity, 1.03 comes from the vibration at 210 cm⁻¹ (kinetic energy 50% Fe and 34% O), 0.74 from that at 298 cm⁻¹ (48% Co, 38% O and 13% P) and 0.63 from that at 335 cm⁻¹ (84% O and 15% Fe). The lowest vibration that adds 0.1 or more is at 157 cm⁻¹ (59% O and 30% Co), and adds 0.12. The polar vibrations' mean frequency, weighted by what each adds and taken over inverse squares, is 287 cm⁻¹. That leaves out those under 157 cm⁻¹, which together add only 0.07.", "The lowest optical vibration's kinetic energy is 44% Fe, 25% O, 19% Co and 12% P, and the highest one's 66% O and 34% P.", "The structure's symmetry forbids piezoelectricity.", "A comparison in PBEsol, with a U of 3.32 eV on Co and 3.5 eV on Fe, on the crystal relaxed again, gave no result. One of its runs stopped before its end. That relaxation, and any run in PBEsol with phonons or Berry phases, count in this record's times, but not in its values."]}, "run_times": {"this_property": ["r²SCAN+U finite-difference Γ-point phonons with their ground state (32 atoms, 48 k-points, spin-polarised): 30 min on 16 vCPUs (AMD EPYC).", "r²SCAN+U single point with Berry-phase polarisation, 30 runs (32 atoms, 80 k-points, spin-polarised): 33 s to 1.9 min each on 16 vCPUs (AMD EPYC), summing to 38 min.", "HSE06 single point (32 atoms, 3×3×3 k-mesh, spin-polarised): 21 min on 16 vCPUs (AMD EPYC).", "HSE06 DFPT permittivity and Born charges with their ground state (32 atoms, 3×3×3 k-mesh, further k-points of its own for the field's response, spin-polarised): 13 min on 32 vCPUs (AMD EPYC).", "PBEsol+U single point, 2 runs (32 atoms, 36 k-points, spin-polarised): 34 to 66 s each on 4 vCPUs (AMD EPYC).", "PBEsol+U single point (32 atoms, 120 k-points, spin-polarised): 35 s on 16 vCPUs (AMD EPYC).", "PBEsol+U search for the lowest filling of the orbitals (32 atoms, 8 k-points, spin-polarised, light settings): 2.9 min on 4 vCPUs (AMD EPYC).", "PBEsol+U relaxation (32 atoms, 36 k-points, spin-polarised, 7 steps): 26 s on 16 vCPUs (AMD EPYC).", "PBEsol+U single point with band energies, 2 runs (32 atoms, 120 k-points, spin-polarised): 49 s (bands at 60 k-points) and 66 s (bands at 76 k-points) on 16 vCPUs (AMD EPYC).", "PBEsol+U DFPT Γ-point phonons, permittivity and Born charges with their ground state, unfinished (32 atoms, 48 k-points, spin-polarised): 84 min on 16 vCPUs (AMD EPYC).", "Together these used 54 vCPU-hours."]}}